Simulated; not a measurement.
{"formula": "Cu2In2Se3S", "space_group": "C2", "property": "point defect", "of": {"defect": "F on S's site"}, "method": {"name": "HSE06 supercell at one k-point, with the atoms held where r²SCAN left them after a search in PBEsol, and corrected for its size", "program": "VASP 6.6.1, with our DFT code for the band gap and the permittivities, and pydefect 0.10.1 for the correction", "known_error": "Twenty donors' levels were 0.13 eV from measured ones on average, but the eight deeper than 0.1 eV were 0.3 off and the worst 1.2."}, "notes": ["A shallow level's depth isn't the hybrid's own, since the model takes its mass and permittivity from the study in r²SCAN.", "The remaining notes are on the crystal's structure and ground state.", "r²SCAN puts Cu's and Ag's filled d levels too high, so such a compound's gap is typically 0.6 to 1.1 eV too narrow, and can close."], "caution": "Some of these results are doubtful; see the notes after them.", "values": {"host_band_gap_eV": 0.88, "stable_charges": [1, 0], "transition_levels": [{"charges": "+1/0", "above_valence_band_eV": 0.88, "below_conduction_band_eV": 0.0, "kind": "shallow donor"}]}, "structure": {"cell": {"a": 12.878, "b": 5.727, "c": 5.736, "beta": 116.42}, "sites": [["Cu", "4c", 0.118, 0, 0.8516], ["In", "4c", 0.1237, 0.4808, 0.3776], ["Se", "2a", 0, 0.7674, 0], ["Se", "4c", 0.2502, 0.2362, 0.2175], ["S", "2b", 0, 0.215, 0.5]], "relaxed_in": "r²SCAN", "starting_structure": "a calculated one, made by putting other elements into a structure from the Materials Project or the Crystallography Open Database and relaxing it with the learned potential PET-OMat"}, "ground_state": {"method": "r²SCAN", "program": "our DFT code", "energy_above_hull_meV_per_atom": 2, "magnetic_order": "none"}, "notes_on_the_results": {"notes": ["Charges from +1 to −1 were calculated, in a supercell of 48 atoms whose images lie 10.7 Å apart. There, at one mean-value k-point, away from Γ, VASP relaxed eleven defect structures with PBEsol, and then, with r²SCAN, the best at each charge that the defect held. A relaxation stops, often at its first step in the second functional, once it is predicted to gain under 4 meV more in the first or 8 meV in the second, and that gain is counted. One that runs out of steps may have up to 50 meV left. The size correction (after Kumagai and Oba) uses a static permittivity of 12.3 to 13.2 by axis, from our DFT code's perturbation theory with r²SCAN. That functional gives this crystal a direct gap of only 0.15 eV, so the permittivity is a rough one, from a coarse k-mesh that avoids the points of high symmetry.", "VASP then ran HSE06 on three of the defect's structures and on the perfect cell, with the atoms held. Those are the states that were stable in r²SCAN or might become so, and the hybrid hasn't tested any other charge. The valence-band top is the perfect cell's highest level, moved by r²SCAN's step from its k-point to the true top, and the gap of 0.9 eV is HSE06's by our DFT code.", "As the Fermi level rises through the gap, the defect's charge goes from +1 to 0. (+1/0) is shallow: no deeper state of its electron was found, and a hydrogen-like model with a calculated band mass of 0.084 free-electron masses binds it by under 0.01 eV. No negative state was found to be stable in the gap (though the crossing (+1/−1) lies only 0.12 eV inside the conduction band).", "Counting from the valence-band top, the study from r²SCAN's energies, in the same gap, has (+1/0) shallow, under 0.01 eV from the conduction-band bottom by a hydrogen-like model.", "At a charge of +1, it has 2 In at 2.17 Å, where S had 2 Cu at 2.27 Å and 2 In at 2.52 Å (of which 2 Cu are now 3.48 to 3.56 Å away), and lies 0.8 Å off the site, and 2 Cu atoms have moved 0.7 Å away from the defect's site.", "With so narrow a gap in r²SCAN the bands are far from parabolic, so the band mass is rough, and so is a shallow level's depth. Only the nearest neighbours are listed, so longer bonds may be left out."]}, "run_times": {"this_property": ["Our DFT code, r²SCAN single point (8 atoms, 48 k-points): 13 s on 4 vCPUs (AMD EPYC).", "Our DFT code, HSE06 single point, 2 runs (8 atoms, 75 k-points): 71 s to 1.7 min each on 16 vCPUs (AMD EPYC).", "Our DFT code, HSE06 single point with band energies (8 atoms, 75 k-points, bands at 5 k-points): 98 s on 16 vCPUs (AMD EPYC).", "Our DFT code, r²SCAN single point with band energies (8 atoms, 5×5×5 k-mesh, bands at 4 k-points): 17 s on 4 vCPUs (AMD EPYC).", "Our DFT code, r²SCAN DFPT permittivity and Born charges with their ground state (8 atoms, 50 k-points): 2.9 min on 16 vCPUs (AMD EPYC).", "Our DFT code, r²SCAN DFPT Γ-point phonons with their ground state (8 atoms, 50 k-points): 15 min on 16 vCPUs (AMD EPYC).", "pydefect, finite-size charge corrections, 12 runs: 2 to 5 s each on 4 vCPUs, summing to 29 s.", "Its runs, timed or not, include those on the perfect crystal, and the semilocal search for the defect's structures."]}}